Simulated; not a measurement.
{"formula": "K3Np2PuS6", "space_group": "C2/m", "property": "magnetic ground state among collinear orders", "method": {"name": "r²SCAN+rVV10", "program": "dft", "known_error": "On compounds of Ce, Yb and the actinides in our tests, it told rightly whether a magnet has a net moment or is an antiferromagnet in 29 of 41, and gave moments to 30 of 43 that have no magnetic order."}, "notes": ["The moments are spins alone, and a site's is that within a sphere whose radius is about 0.4 of its atom's shortest bond.", "A label such as S1 counts that element's sites, in the structure's order.", "The values with spin–orbit coupling rest on a further run, with no atom moved and the spins started along c. All the others leave it out. A small change in an actinide's spin doesn't show that the coupling matters little.", "A partly filled 5f shell has several states in r²SCAN, and a calculation can end in one that is up to 0.1 eV per atom above the lowest, with another gap and another ranking of the magnetic orders.", "The moments on neptunium and plutonium are the spins alone, without the orbital moment, which opposes the spin and is usually as large or larger. The real moments on neptunium and plutonium, and their order, may be quite different, or they may vanish. With five 5f electrons plutonium's real moment is about 1 μB at most, and with six it is zero, so a larger spin here doesn't mean a larger real moment.", "r²SCAN puts the filled 5f levels of neptunium and plutonium too high and the empty ones too low, so the real gap may be much wider than r²SCAN's.", "With spin–orbit coupling a gap in r²SCAN+rVV10 is usually too narrow, so it needn't be nearer the real one than the gap without."], "caution": "Some of these results are doubtful; see the notes after them.", "values": {"magnetic_order": "ferromagnetic", "kind_of_order_is_decided_in_this_method": false, "net_moment_μB_per_formula_unit": 13.0, "magnetisation_T": 0.47, "site_moments_μB": {"Np": 3.62, "Pu": 4.81, "S1": -0.05, "S2": -0.05}, "with_spin_orbit": {"sizes_of_spin_moments_μB": {"Np": 3.48, "Pu": 4.63}, "net_spin_moment_μB_per_formula_unit": 12.6}, "without_it_on_the_same_k_points": {"sizes_of_spin_moments_μB": {"Np": 3.62, "Pu": 4.81}, "net_spin_moment_μB_per_formula_unit": 13.0}, "list_of_orders": null}, "structure": {"cell": {"a": 7.175, "b": 12.407, "c": 7.635, "beta": 108.3}, "sites": [["K", "2a", 0, 0, 0], ["K", "4g", 0, 0.3333, 0], ["Np", "4h", 0, 0.1665, 0.5], ["Pu", "2d", 0, 0.5, 0.5], ["S", "4i", 0.2358, 0, 0.7076], ["S", "8j", 0.2353, 0.3335, 0.7072]], "relaxed_in": "r²SCAN+rVV10", "starting_structure": "a calculated one from the Alexandria database"}, "ground_state": {"method": "r²SCAN+rVV10", "program": "dft", "energy_above_hull_meV_per_atom": 0}, "notes_on_the_results": {"notes": ["The magnetic order is undecided, since the lowest states are too close to rank with confidence. One of them has opposed spins and no net moment, and the values are for another.", "This is the lowest state found from 12 collinear starts. With the full k-points, and relaxed only where that promised a gain, the best other state lies 0.1 meV per Np or Pu atom higher.", "The runs that ranked the magnetic orders may have filled the f orbitals differently, so the energies of the first, rougher runs aren't listed.", "A run with spin–orbit coupling can settle in several states, so it was started both afresh and from the saved density of a run without the coupling. The start from the density gives the values with the coupling, since it ended 13 meV per Np or Pu atom below the fresh start, which had a gap of 0.47 eV. These starts can't rule out a still lower state. Each run that read the density was on the DFT code, and its time includes a repeat of the run that saved it."]}}